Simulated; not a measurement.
{"series": "Ions by the loss of O from MO2(OMe)2, in the gas", "what_changes": "the central atom, M", "about": "These values are gathered from the members' own records, and the series may have further members that aren't given here. A pair of members is compared in the methods that have both. The methods disagree on it if two put it in opposite orders, each by more than any stated margin, and it's otherwise too close to tell if one is within that margin. Signs are counted likewise. A percentage is null where the mean size is within the margin. Agreement between methods doesn't show that they're right.", "quantities": [{"quantity": "the threshold at 0 K of dissociative attachment, with the electron on what is lost, in eV", "methods_and_checks": ["A threshold is the least energy that an electron has to bring for the parts at rest, with no barrier or resonance calculated, and a negative one means that the step gives out energy. Single points in PySCF, in a triple-zeta basis with diffuse functions (quadruple zeta for CCSD(T)), on ωB97X-D3(BJ) structures, with a shared spin–orbit shift and, unless the value is vertical, zero-point energy. A member may never have been made. Each ion has the lowest form that any start reached. Other isomers weren't searched for, and may lie lower. Thresholds of attachment aren't checked against measurements."], "members": [{"member": "e⁻ + MoO2(OMe)2 → MoO(OMe)2 + O⁻", "note": "The methods disagree on the spin of MoO(OMe)2: the triplet is lower in PBE0-D3(BJ) and r²SCAN-D4, by up to 0.10 eV. The relaxed MoO(OMe)2 is taken as the singlet in every method. ωB97M-V is 0.38 eV from CCSD(T) for this value, so the main value is unsure.", "ωB97M-V": 4.84, "PBE0-D3(BJ)": 5.19, "r²SCAN-D4": 5.56, "B2GP-PLYP-D3(BJ)": 5.43, "CCSD(T)": 5.21}, {"member": "e⁻ + WO2(OMe)2 → WO(OMe)2 + O⁻", "ωB97M-V": 5.29, "PBE0-D3(BJ)": 5.56, "r²SCAN-D4": 5.81, "B2GP-PLYP-D3(BJ)": 5.69, "CCSD(T)": 5.5}], "agreement": {"margin": 0.05, "all methods": {"on_each_member's_sign": {"agree": 2, "disagree": 0}, "on_each_pair's_order": {"agree": 1, "disagree": 0}}, "PBE0-D3(BJ) against ωB97M-V": {"on_each_member's_sign": {"agree": 2, "disagree": 0}, "on_each_pair's_order": {"agree": 1, "disagree": 0}, "mean_difference": 0.31, "mean_absolute_difference_as_percent_of_the_mean_size": 6.1, "mean_absolute_difference_in_changes_between_members_as_percent_of_their_mean_size": 17.8}, "r²SCAN-D4 against ωB97M-V": {"on_each_member's_sign": {"agree": 2, "disagree": 0}, "on_each_pair's_order": {"agree": 1, "disagree": 0}, "mean_difference": 0.62, "mean_absolute_difference_as_percent_of_the_mean_size": 12.2, "mean_absolute_difference_in_changes_between_members_as_percent_of_their_mean_size": 44.4}, "B2GP-PLYP-D3(BJ) against ωB97M-V": {"on_each_member's_sign": {"agree": 2, "disagree": 0}, "on_each_pair's_order": {"agree": 1, "disagree": 0}, "mean_difference": 0.495, "mean_absolute_difference_as_percent_of_the_mean_size": 9.8, "mean_absolute_difference_in_changes_between_members_as_percent_of_their_mean_size": 42.2}, "CCSD(T) against ωB97M-V": {"on_each_member's_sign": {"agree": 2, "disagree": 0}, "on_each_pair's_order": {"agree": 1, "disagree": 0}, "mean_difference": 0.29, "mean_absolute_difference_as_percent_of_the_mean_size": 5.7, "mean_absolute_difference_in_changes_between_members_as_percent_of_their_mean_size": 35.6}}}, {"quantity": "the threshold at 0 K of dissociative ionisation, in eV", "methods_and_checks": ["A threshold is the least energy that an electron has to bring for the parts at rest, with no barrier or resonance calculated, and a negative one means that the step gives out energy. Single points in PySCF, in a triple-zeta basis with diffuse functions (quadruple zeta for CCSD(T)), on ωB97X-D3(BJ) structures, with a shared spin–orbit shift and, unless the value is vertical, zero-point energy. A member may never have been made. Each ion has the lowest form that any start reached. Other isomers weren't searched for, and may lie lower. The check that follows covers only the members that are marked as within it. On 16 measured thresholds of dissociative ionisation (of halomethanes, three hydrides and three carbonyls), ωB97M-V is off by a mean of 0.25 eV (2.1%), which passes the limit of 3% that was set beforehand, as do its trends."], "members": [{"member": "e⁻ + MoO2(OMe)2 → MoO(OMe)2⁺ + O + 2 e⁻", "ωB97M-V": 13.62, "PBE0-D3(BJ)": 13.59, "r²SCAN-D4": 13.88, "B2GP-PLYP-D3(BJ)": 13.82, "CCSD(T)": 13.79}, {"member": "e⁻ + WO2(OMe)2 → WO(OMe)2⁺ + O + 2 e⁻", "ωB97M-V": 14.09, "PBE0-D3(BJ)": 14.05, "r²SCAN-D4": 14.29, "B2GP-PLYP-D3(BJ)": 14.21, "CCSD(T)": 14.17}], "agreement": {"margin": 0.05, "all methods": {"on_each_member's_sign": {"agree": 2, "disagree": 0}, "on_each_pair's_order": {"agree": 1, "disagree": 0}}, "PBE0-D3(BJ) against ωB97M-V": {"on_each_member's_sign": {"agree": 2, "disagree": 0}, "on_each_pair's_order": {"agree": 1, "disagree": 0}, "mean_difference": -0.035, "mean_absolute_difference_as_percent_of_the_mean_size": 0.3, "mean_absolute_difference_in_changes_between_members_as_percent_of_their_mean_size": 2.1}, "r²SCAN-D4 against ωB97M-V": {"on_each_member's_sign": {"agree": 2, "disagree": 0}, "on_each_pair's_order": {"agree": 1, "disagree": 0}, "mean_difference": 0.23, "mean_absolute_difference_as_percent_of_the_mean_size": 1.7, "mean_absolute_difference_in_changes_between_members_as_percent_of_their_mean_size": 12.8}, "B2GP-PLYP-D3(BJ) against ωB97M-V": {"on_each_member's_sign": {"agree": 2, "disagree": 0}, "on_each_pair's_order": {"agree": 1, "disagree": 0}, "mean_difference": 0.16, "mean_absolute_difference_as_percent_of_the_mean_size": 1.2, "mean_absolute_difference_in_changes_between_members_as_percent_of_their_mean_size": 17.0}, "CCSD(T) against ωB97M-V": {"on_each_member's_sign": {"agree": 2, "disagree": 0}, "on_each_pair's_order": {"agree": 1, "disagree": 0}, "mean_difference": 0.125, "mean_absolute_difference_as_percent_of_the_mean_size": 0.9, "mean_absolute_difference_in_changes_between_members_as_percent_of_their_mean_size": 19.1}}}, {"quantity": "the threshold at 0 K of dissociative attachment, with the electron on what remains, in eV", "methods_and_checks": ["A threshold is the least energy that an electron has to bring for the parts at rest, with no barrier or resonance calculated, and a negative one means that the step gives out energy. Single points in PySCF, in a triple-zeta basis with diffuse functions (quadruple zeta for CCSD(T)), on ωB97X-D3(BJ) structures, with a shared spin–orbit shift and, unless the value is vertical, zero-point energy. A member may never have been made. Each ion has the lowest form that any start reached. Other isomers weren't searched for, and may lie lower. Thresholds of attachment aren't checked against measurements."], "members": [{"member": "e⁻ + MoO2(OMe)2 → MoO(OMe)2⁻ + O", "note": "CCSD(T) is unsure, since its triples move it by 0.72 eV for this value.", "ωB97M-V": 5.25, "PBE0-D3(BJ)": 5.49, "r²SCAN-D4": 6.01, "B2GP-PLYP-D3(BJ)": 5.89, "CCSD(T)": 5.59}, {"member": "e⁻ + WO2(OMe)2 → WO(OMe)2⁻ + O", "ωB97M-V": 6.27, "PBE0-D3(BJ)": 6.42, "r²SCAN-D4": 6.81, "B2GP-PLYP-D3(BJ)": 6.68, "CCSD(T)": 6.39}], "agreement": {"margin": 0.05, "all methods": {"on_each_member's_sign": {"agree": 2, "disagree": 0}, "on_each_pair's_order": {"agree": 1, "disagree": 0}}, "PBE0-D3(BJ) against ωB97M-V": {"on_each_member's_sign": {"agree": 2, "disagree": 0}, "on_each_pair's_order": {"agree": 1, "disagree": 0}, "mean_difference": 0.195, "mean_absolute_difference_as_percent_of_the_mean_size": 3.4, "mean_absolute_difference_in_changes_between_members_as_percent_of_their_mean_size": 8.8}, "r²SCAN-D4 against ωB97M-V": {"on_each_member's_sign": {"agree": 2, "disagree": 0}, "on_each_pair's_order": {"agree": 1, "disagree": 0}, "mean_difference": 0.65, "mean_absolute_difference_as_percent_of_the_mean_size": 11.3, "mean_absolute_difference_in_changes_between_members_as_percent_of_their_mean_size": 21.6}, "B2GP-PLYP-D3(BJ) against ωB97M-V": {"on_each_member's_sign": {"agree": 2, "disagree": 0}, "on_each_pair's_order": {"agree": 1, "disagree": 0}, "mean_difference": 0.525, "mean_absolute_difference_as_percent_of_the_mean_size": 9.1, "mean_absolute_difference_in_changes_between_members_as_percent_of_their_mean_size": 22.5}, "CCSD(T) against ωB97M-V": {"on_each_member's_sign": {"agree": 2, "disagree": 0}, "on_each_pair's_order": {"agree": 1, "disagree": 0}, "mean_difference": 0.23, "mean_absolute_difference_as_percent_of_the_mean_size": 4.0, "mean_absolute_difference_in_changes_between_members_as_percent_of_their_mean_size": 21.6}}}]}